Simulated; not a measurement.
{"formula": "Ba6Fe25S27", "space_group": "P-4m2", "property": "refractive index and optical absorption", "method": {"name": "r²SCAN by independent particles, moved to HSE06's gap, without excitons, local fields, phonons or spin–orbit coupling", "program": "dft", "known_error": "We have no test on magnets, and in our tests on 54 other crystals with direct gaps over 1.2 eV, it missed the refractive index measured below the gap by 3% on average."}, "notes": ["HSE06 can open a false gap in a magnetic chalcogenide, pnictide or intermetallic compound of V, Cr, Fe, Co or Ni that is really a metal, or make a real gap far too wide: in one of our tests three times the measured one.", "The onsets share the error of HSE06's gap. In our tests on 44 magnetic insulators of 3d metals, HSE06 missed the measured gap, mostly an edge of absorption, by 0.7 eV on average, and was usually too wide.", "The remaining notes are on the crystal's structure and ground state.", "r²SCAN's large moments can open a gap in a chalcogenide or pnictide of Fe, Co or Ni that is really a metal, as FeSe is, though a real gap may also be over twice as wide.", "r²SCAN can choose the wrong magnetic order, or give one to a crystal that really has none.", "r²SCAN puts the magnetic metals Cr, Fe and Co too low in energy beside many of their compounds, so this crystal's energy above the hull may be too high."], "caution": "Some of these results are doubtful; see the notes after them.", "values": {"refractive_index_at_long_wavelengths": 3.3, "electronic_permittivity": 10.9, "refractive_index_at_589_nm": 2.88, "refractive_index_at_589_nm_by_polarisation": {"across c": 3.15, "along c": 2.24}, "birefringence_at_long_wavelengths": 0.063, "birefringence_at_589_nm": 0.915, "abbe_number": null, "onset_of_direct_absorption_at_1_per_μm_eV": 1.04, "onset_above_band_gap_eV": 0.13, "onset_of_direct_absorption_at_10_per_μm_eV": 1.15, "direct_absorption_at_589_nm_per_μm": 37, "efficiency_of_an_ideal_solar_cell_0.5_μm_thick_by_direct_absorption_percent": 26.7}, "structure": {"cell": {"a": 10.348, "c": 10.442}, "sites": [["Ba", "2e", 0, 0, 0.2006], ["Ba", "4j", 0.3038, 0, 0.4999], ["Fe", "1b", 0.5, 0.5, 0], ["Fe", "8l", 0.1279, 0.371, 0.1327], ["Fe", "8l", 0.1275, 0.3735, 0.8701], ["Fe", "8l", 0.3756, 0.3758, 0.6243], ["S", "1d", 0, 0, 0.5], ["S", "2f", 0.5, 0.5, 0.2294], ["S", "2g", 0, 0.5, 0.2655], ["S", "2g", 0, 0.5, 0.735], ["S", "4j", 0.2447, 0, 0.9993], ["S", "4k", 0.2322, 0.5, 0.5001], ["S", "4k", 0.2558, 0.5, 0.0017], ["S", "8l", 0.2283, 0.229, 0.7288]], "relaxed_in": "r²SCAN", "starting_structure": "a measured one from the Crystallography Open Database"}, "ground_state": {"method": "r²SCAN", "program": "dft", "energy_above_hull_meV_per_atom": 34, "magnetic_order": "ferrimagnetic"}, "notes_on_the_results": {"notes": ["Every transition is moved up by 0.72 eV, which makes the least direct gap 0.94 eV, as in HSE06. The band gap in HSE06 is 0.91 eV, and without phonons nothing is absorbed between the two.", "The transition across r²SCAN's least direct gap, at Γ, is forbidden or nearly so: its Kane energy 2|p|²/m is under 0.01 eV. The first transition at that point whose mean Kane energy is 1 eV or more lies 1.35 eV higher.", "The polarisations' onsets lie close together: their spread, from where one reaches 1 per μm to where all do, is 0.05 eV.", "Up to 8 eV, the mean ε₂, smoothed by 0.1 eV, has peaks of 7.0 at 1.3 eV, 9.7 at 2.0 eV and 6.6 at 6.6 eV.", "Light of 589 nm lies above the direct gap, so the index there is the real part of a complex one, which we haven't tested and which can change fast with the wavelength. The mean index doesn't rise from 656 nm to 486, where it is 3.65 and 2.71, so it has no Abbe number.", "Sunlight (AM1.5G) offers 52.1 mA/cm² above the band gap of 0.91 eV, of which a film 500 nm thick on a mirror, with no reflection at its front, absorbs 46.9. With only the radiative loss of a perfect absorber with that gap, a film's efficiency would be 26.7%. That is as uncertain as the absorption near the edge.", "The shift exceeds the gap that it corrects, so the strength of the absorption near the edge is uncertain. Where that absorption is strong, the index is uncertain too, even at long wavelengths. In a magnet one shift for all transitions is crude, and those within an ion's own shell, which colour many such crystals, are missing.", "The remaining notes are on the crystal's structure and ground state.", "Its volume ends 5% larger than in the measured structure from which it began, which is beyond the usual error.", "The crystal's structure is within 0.1 Å of space group P4/mmm.", "The crystal's relaxation began in space group Pm-3m with 58 atoms in the primitive cell, and didn't keep that symmetry."]}, "run_times": {"this_property": ["HSE06 single point with band energies, 3 runs (58 atoms, 4 k-points, spin-polarised): from 90 s to 7.6 min (both of those: bands at 1 k-point) on 32 vCPUs, summing to 16 min.", "PBEsol+U single point (58 atoms, 2 k-points, spin-polarised): 2.5 min on 4 vCPUs (Intel Xeon).", "PBEsol+U search for the lowest filling of the orbitals (58 atoms, 2 k-points, spin-polarised, light settings): 9.7 min on 16 vCPUs (AMD EPYC).", "PBEsol+U single point (58 atoms, 2 k-points, spin-polarised): 21 s on 4 vCPUs (Intel Xeon).", "r²SCAN single point with independent-particle optics (58 atoms, 36 k-points, 18-point k-mesh for the optics, 694 bands, k·p interpolation between the k-points, spin-polarised): 6.8 min on 16 vCPUs (AMD EPYC).", "r²SCAN single point with independent-particle optics (58 atoms, 36 k-points, 1 k-point for the optics, 224 empty bands, spin-polarised): 9.2 min on 16 vCPUs (AMD EPYC).", "Together these used 16 vCPU-hours."]}}